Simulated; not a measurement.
{"material": "Ti₃SiC₂ on α-Ga₂O₃(0001)", "family": "contacts to zinc oxide and gallium oxide", "design": {"semiconductor": "alpha-Ga2O3", "face": "(0001)", "contact": "Ti3SiC2"}, "name": "Ti₃SiC₂ on α-Ga₂O₃(0001)", "semiconductor": "alpha-Ga2O3", "semiconductor_face": "(0001)", "contact": "Ti3SiC2", "contact_structure": "MAX phase", "contact_space_group": "P6_3/mmc", "spin": "none, so any magnetic order is left out", "terminating_element": null, "segregated_element": null, "method": "Periodic cells of alternating semiconductor and contact, each with two interfaces and its own orientation of the contact, which takes the strain. The learned potential PET-MAD chose each cell's endings and arrangement. Our DFT code then relaxed all but the semiconductor's middle in r²SCAN (PAW, 480 eV). A barrier joins r²SCAN's Fermi level to the bulk's HSE06 band edges through the electrostatic potential in that middle, with spin–orbit coupling in the valence edge. It and the interface energy are means of the cell's two interfaces. The interface energy is against the bulk semiconductor and the strained contact, whose strain energy is the learned potential's, at the chemical potentials given, which are in the middle of any range that is left free, and against the pure element for any added atoms. That with no reservoir has each cell at the potentials that favour it least, of those that the two crystals allow. A relaxation has settled once its forces are under 0.12 eV/Å and the next step promises under 0.03 eV, or once they are under 0.35 eV/Å and two steps have gained under 0.03 eV.", "check_against_measurements": {"summary": "This method failed its comparison with measurements on such contacts. Against published electron barriers of 28 contacts on ZnO and β-Ga₂O₃, it was 0.57 eV off (root mean square), and 0.28 eV too low on average. The difference between two contacts was 0.75 eV off, which is worse than the 0.25 eV of predicting none, as it makes barriers vary with the metal far more than measured ones do. Compounds and interface energies are unchecked. That comparison came before the search was made to favour stoichiometric faces, and a rerun of most of its cases was still worse than predicting none. The calculated gaps of ZnO and β-Ga₂O₃ are only 2.50 and 4.19 eV, against a measured 3.35 (as quoted in Allen's thesis, University of Canterbury, 2008) and 4.88 (as quoted by Mock et al., Physical Review B 96, 245205, 2017), so hole barriers are probably too low. So these values are this method's, and aren't known to be a real contact's.", "properties": {}}, "notes": ["every interface is clean and at 0 K; the search lets the outer 3 to 4 Å of each crystal mix, which for a reactive metal can take up most or all of the contact, as that may be only 11 Å thick", "the search is short and can miss the lowest arrangement, and the barriers have no image lowering or band bending", "the k-mesh is shifted to leave out the zone's centre, so states at a band's very edge aren't sampled; a negative barrier means that the Fermi level lies in the band, and its size is rough", "VASP supplied the band edges' small steps from the k-mesh to the true extrema, and the spin–orbit shift", "in choosing the cells, any more or less O than a stoichiometric face has was priced at whichever end of the semiconductor's range of chemical potentials favours it least"], "caution": "Some of these results are doubtful; see the notes after them.", "electron_barrier_eV": -0.42, "hole_barrier_eV": 5.05, "hse06_band_gap_eV": 4.62, "interface_energy_J_per_m2": -3.39, "interface_energy_with_no_reservoir_J_per_m2": 0.47, "values_are": "means over the cells", "cells_without_a_result": 0, "barrier_standard_error_eV": 0.19, "barrier_standard_error_is": "from the difference between a cell's two interfaces", "chemical_potentials_against_the_elements_eV": {"Ga": -2.59, "O": -1.72, "Ti": -0.65, "Si": -1.95, "C": -0.97}, "cells": [{"contact_face": "(0001)", "contact_strains_percent": [-6.2, -6.2], "area_angstrom2": 43.0, "formula": "C36Ga40O65Si12Ti54", "electron_barrier_eV": -0.32, "hole_barrier_eV": 4.95, "interface_energy_J_per_m2": -3.62, "rough_electron_barriers_at_the_semiconductors_upper_and_lower_faces_from_the_field_in_its_middle_eV": [0.01, -0.66], "k_mesh": [6, 4, 1], "largest_force_eV_per_angstrom": 0.091, "relaxation_settled": true, "thickest_mixed_layer_angstrom": 0.0, "contact_atoms": 102, "contact_atoms_over_3.6_angstrom_from_the_semiconductors": 78, "structure_from_the_learned_potential": {"lattice_angstrom": [[4.984, 0.0, 0.0], [0.0, 8.633, 0.0], [0.025, 0.017, 48.848]], "species": ["Ti", "Ti", "Ti", "Ti", "Ti", "Ti", "C", "C", "C", "C", "C", "C", "Ti", "Ti", "Ti", "Ti", "Ti", "Ti", "O", "O", "O", "O", "O", "O", "Ga", "Ga", "Ga", "Ga", "O", "O", "O", "O", "O", "O", "Ga", "Ga", "Ga", "Ga", "O", "O", "O", "O", "O", "O", "Ga", "Ga", "Ga", "Ga", "O", "O", "O", "O", "O", "O", "Ga", "Ga", "Ga", "Ga", "O", "O", "O", "O", "O", "O", "Ga", "Ga", "Ga", "Ga", "O", "O", "O", "O", "O", "O", "Ga", "Ga", "Ga", "Ga", "O", "O", "O", "O", "O", "O", "Ga", "Ga", "Ga", "Ga", "O", "O", "O", "O", "O", "O", "Ga", "Ga", "Ga", "Ga", "O", "O", "O", "O", "O", "O", "Ga", "Ga", "Ga", "Ga", "O", "O", "O", "O", "O", "O", "Ga", "Ga", "Ga", "Ga", "O", "O", "O", "O", "O", "Ti", "Ti", "Ti", "Ti", "Ti", "Ti", "C", "C", "C", "C", "C", "C", "Ti", "Ti", "Ti", "Ti", "Ti", "Ti", "C", "C", "C", "C", "C", "C", "Ti", "Ti", "Ti", "Ti", "Ti", "Ti", "Si", "Si", "Si", "Si", "Si", "Si", "Ti", "Ti", "Ti", "Ti", "Ti", "Ti", "C", "C", "C", "C", "C", "C", "Ti", "Ti", "Ti", "Ti", "Ti", "Ti", "C", "C", "C", "C", "C", "C", "Ti", "Ti", "Ti", "Ti", "Ti", "Ti", "Si", "Si", "Si", "Si", "Si", "Si", "Ti", "Ti", "Ti", "Ti", "Ti", "Ti", "C", "C", "C", "C", "C", "C"], "cartesian_positions_angstrom": [[3.33, 5.756, -15.276], [0.838, 1.439, -15.276], [0.838, 4.316, -15.276], [3.331, -0.0, -15.276], [3.332, 2.878, -15.276], [0.839, 7.194, -15.276], [1.651, 8.628, -13.948], [4.143, 4.312, -13.948], [1.676, 2.898, -13.948], [4.168, 7.215, -13.948], [4.178, 1.425, -13.948], [1.685, 5.741, -13.948], [0.007, 5.757, -12.857], [2.499, 1.44, -12.857], [0.008, 2.88, -12.793], [2.5, 7.197, -12.793], [0.007, 0.003, -12.671], [2.499, 4.319, -12.671], [3.371, 5.851, -11.399], [0.879, 1.534, -11.399], [3.226, 8.622, -11.398], [0.734, 4.305, -11.398], [3.394, 2.794, -11.397], [0.902, 7.111, -11.397], [2.495, 1.439, -10.224], [0.003, 5.756, -10.224], [2.494, 7.194, -9.919], [0.002, 2.878, -9.919], [1.732, 0.093, -9.044], [4.043, 1.452, -9.044], [4.203, 7.089, -9.045], [4.225, 4.41, -9.044], [1.551, 5.768, -9.045], [1.711, 2.773, -9.045], [0.002, 8.633, -8.167], [2.494, 4.317, -8.166], [0.001, 5.755, -7.462], [2.492, 1.438, -7.463], [0.985, 4.3, -6.786], [0.768, 7.334, -6.786], [3.26, 3.017, -6.786], [0.742, 1.314, -6.785], [3.477, 8.618, -6.785], [3.235, 5.631, -6.784], [0.0, 2.878, -5.893], [2.492, 7.194, -5.893], [4.984, -0.001, -5.293], [2.492, 4.316, -5.293], [1.743, 8.512, -4.534], [4.217, 1.569, -4.534], [1.518, 2.867, -4.534], [4.235, 4.196, -4.534], [1.725, 5.886, -4.534], [4.01, 7.184, -4.534], [2.492, 1.439, -3.657], [0.0, 5.755, -3.657], [0.0, 2.878, -3.064], [2.492, 7.194, -3.064], [0.757, 4.445, -2.24], [3.249, 2.75, -2.24], [0.979, 1.439, -2.24], [3.249, 0.128, -2.24], [0.757, 7.066, -2.24], [3.471, 5.755, -2.24], [2.492, 4.316, -1.417], [0.0, 0.0, -1.417], [2.492, 1.439, -0.823], [0.0, 5.755, -0.823], [4.228, 1.311, 0.0], [1.736, 3.006, 0.0], [4.005, 4.316, 0.0], [1.736, 5.627, 0.0], [4.228, 7.322, 0.0], [1.513, 8.633, 0.0], [0.0, 2.878, 0.823], [2.492, 7.194, 0.823], [2.492, 4.316, 1.417], [4.984, 8.633, 1.417], [3.249, 5.884, 2.24], [0.757, 4.188, 2.24], [3.471, 2.878, 2.24], [0.757, 1.567, 2.24], [3.249, 8.505, 2.24], [0.979, 7.194, 2.24], [0.0, 5.755, 3.064], [2.492, 1.439, 3.064], [0.0, 2.878, 3.657], [2.492, 7.194, 3.657], [1.727, 2.741, 4.508], [4.236, 4.445, 4.51], [1.514, 5.765, 4.516], [4.222, 7.072, 4.524], [1.743, 0.12, 4.534], [4.01, 1.442, 4.521], [2.493, 4.31, 5.277], [4.984, 8.639, 5.321], [0.006, 5.758, 5.893], [2.488, 1.44, 5.9], [3.238, 3.0, 6.736], [3.256, 5.638, 6.737], [0.989, 4.32, 6.754], [0.743, 7.332, 6.779], [0.767, 1.311, 6.793], [3.488, 0.026, 6.806], [2.494, 7.201, 7.452], [4.964, 2.88, 7.518], [2.488, 4.328, 8.105], [0.028, 0.022, 8.214], [4.219, 4.215, 8.892], [1.754, 5.906, 8.998], [1.588, 2.894, 9.038], [1.793, 8.575, 9.045], [4.284, 1.605, 9.087], [4.114, 7.164, 9.092], [2.566, 1.497, 9.891], [0.053, 5.668, 9.889], [2.532, 7.221, 10.216], [0.124, 3.096, 10.344], [3.308, 2.776, 11.381], [3.264, 0.028, 11.39], [0.927, 1.491, 11.408], [0.924, 7.167, 11.419], [3.328, 5.865, 11.42], [4.149, 4.343, 12.658], [4.201, 1.441, 12.711], [4.224, 7.221, 12.718], [1.68, 0.036, 12.728], [1.718, 2.863, 12.738], [1.722, 5.808, 12.75], [0.026, 2.898, 13.878], [0.029, 5.764, 13.882], [2.533, 4.332, 13.897], [2.531, 7.209, 13.902], [2.53, 1.455, 13.91], [0.033, 0.018, 13.92], [0.863, 4.331, 15.208], [3.361, 2.896, 15.221], [0.859, 1.456, 15.228], [3.361, 5.77, 15.226], [0.861, 7.213, 15.233], [3.356, 0.016, 15.235], [1.696, 2.896, 16.544], [4.187, 1.456, 16.551], [1.696, 5.77, 16.544], [4.191, 4.333, 16.542], [1.693, 0.017, 16.553], [4.187, 7.209, 16.552], [0.036, 2.897, 17.714], [2.525, 1.458, 17.715], [0.036, 5.772, 17.714], [2.528, 4.335, 17.71], [0.033, 0.018, 17.72], [2.526, 7.211, 17.716], [0.868, 4.332, 19.811], [3.357, 2.897, 19.812], [0.865, 7.206, 19.813], [3.357, 5.767, 19.812], [0.865, 1.459, 19.813], [3.353, 0.016, 19.813], [0.032, 2.892, 21.904], [2.524, 1.453, 21.904], [0.032, 5.769, 21.904], [2.525, 4.33, 21.905], [0.032, 0.014, 21.902], [2.524, 7.208, 21.903], [1.694, 2.89, 23.078], [4.186, 1.451, 23.077], [1.694, 5.767, 23.078], [4.186, 4.329, 23.078], [1.694, 0.012, 23.077], [4.186, 7.206, 23.077], [0.864, 4.331, 24.4], [3.356, 2.892, 24.4], [0.864, 7.209, 24.4], [3.356, 5.77, 24.4], [0.864, 1.453, 24.4], [3.356, 0.014, 24.4], [0.034, 2.891, 25.723], [2.526, 1.452, 25.722], [0.034, 5.768, 25.723], [2.526, 4.33, 25.723], [0.034, 0.013, 25.722], [2.526, 7.207, 25.722], [1.697, 2.892, 26.896], [4.189, 1.453, 26.896], [1.697, 5.77, 26.896], [4.189, 4.331, 26.896], [1.697, 0.014, 26.896], [4.189, 7.209, 26.896], [0.864, 4.33, 28.99], [3.357, 2.891, 28.99], [0.865, 7.208, 28.99], [3.357, 5.77, 28.99], [0.865, 1.453, 28.99], [3.356, 0.014, 28.99], [1.695, 2.896, 31.084], [4.187, 1.455, 31.084], [1.695, 5.772, 31.084], [4.186, 4.333, 31.084], [1.693, 0.017, 31.084], [4.187, 7.212, 31.084], [0.033, 2.893, 32.248], [2.525, 1.454, 32.247], [0.033, 5.771, 32.247], [2.525, 4.332, 32.253], [0.033, 0.015, 32.253], [2.525, 7.21, 32.248]]}, "structure_relaxed_in_r2scan": {"lattice_angstrom": [[4.984, 0.0, 0.0], [0.0, 8.633, 0.0], [0.038, 0.009, 48.809]], "species": ["Ti", "Ti", "Ti", "Ti", "Ti", "Ti", "C", "C", "C", "C", "C", "C", "Ti", "Ti", "Ti", "Ti", "Ti", "Ti", "O", "O", "O", "O", "O", "O", "Ga", "Ga", "Ga", "Ga", "O", "O", "O", "O", "O", "O", "Ga", "Ga", "Ga", "Ga", "O", "O", "O", "O", "O", "O", "Ga", "Ga", "Ga", "Ga", "O", "O", "O", "O", "O", "O", "Ga", "Ga", "Ga", "Ga", "O", "O", "O", "O", "O", "O", "Ga", "Ga", "Ga", "Ga", "O", "O", "O", "O", "O", "O", "Ga", "Ga", "Ga", "Ga", "O", "O", "O", "O", "O", "O", "Ga", "Ga", "Ga", "Ga", "O", "O", "O", "O", "O", "O", "Ga", "Ga", "Ga", "Ga", "O", "O", "O", "O", "O", "O", "Ga", "Ga", "Ga", "Ga", "O", "O", "O", "O", "O", "O", "Ga", "Ga", "Ga", "Ga", "O", "O", "O", "O", "O", "Ti", "Ti", "Ti", "Ti", "Ti", "Ti", "C", "C", "C", "C", "C", "C", "Ti", "Ti", "Ti", "Ti", "Ti", "Ti", "C", "C", "C", "C", "C", "C", "Ti", "Ti", "Ti", "Ti", "Ti", "Ti", "Si", "Si", "Si", "Si", "Si", "Si", "Ti", "Ti", "Ti", "Ti", "Ti", "Ti", "C", "C", "C", "C", "C", "C", "Ti", "Ti", "Ti", "Ti", "Ti", "Ti", "C", "C", "C", "C", "C", "C", "Ti", "Ti", "Ti", "Ti", "Ti", "Ti", "Si", "Si", "Si", "Si", "Si", "Si", "Ti", "Ti", "Ti", "Ti", "Ti", "Ti", "C", "C", "C", "C", "C", "C"], "cartesian_positions_angstrom": [[3.326, 5.756, -15.254], [0.834, 1.44, -15.254], [0.833, 4.316, -15.254], [3.326, -0.001, -15.254], [3.326, 2.877, -15.254], [0.834, 7.194, -15.254], [1.647, 8.631, -13.929], [4.139, 4.314, -13.929], [1.673, 2.895, -13.93], [4.165, 7.211, -13.93], [4.168, 1.424, -13.93], [1.676, 5.74, -13.93], [0.004, 5.754, -12.849], [2.496, 1.438, -12.849], [0.004, 2.878, -12.8], [2.496, 7.194, -12.8], [0.003, -0.0, -12.688], [2.495, 4.316, -12.687], [3.372, 5.87, -11.362], [0.879, 1.554, -11.362], [3.208, 8.613, -11.362], [0.716, 4.296, -11.362], [3.406, 2.783, -11.362], [0.914, 7.1, -11.362], [2.497, 1.439, -10.226], [0.005, 5.755, -10.226], [2.496, 7.194, -9.96], [0.004, 2.878, -9.96], [1.744, 0.091, -9.013], [4.04, 1.462, -9.013], [4.197, 7.08, -9.013], [4.237, 4.408, -9.012], [1.548, 5.778, -9.013], [1.705, 2.764, -9.013], [0.004, 8.633, -8.184], [2.496, 4.316, -8.184], [0.002, 5.755, -7.49], [2.495, 1.438, -7.49], [0.987, 4.312, -6.753], [0.76, 7.33, -6.753], [3.252, 3.013, -6.753], [0.752, 1.307, -6.752], [3.479, 8.628, -6.752], [3.244, 5.624, -6.752], [0.002, 2.878, -5.905], [2.494, 7.194, -5.905], [4.985, 0.0, -5.309], [2.493, 4.317, -5.309], [1.739, 8.507, -4.501], [4.225, 1.569, -4.501], [1.514, 2.874, -4.502], [4.231, 4.19, -4.501], [1.733, 5.885, -4.501], [4.006, 7.19, -4.502], [2.492, 1.439, -3.657], [0.0, 5.755, -3.657], [0.0, 2.878, -3.064], [2.492, 7.194, -3.064], [0.757, 4.445, -2.24], [3.249, 2.75, -2.24], [0.979, 1.439, -2.24], [3.249, 0.128, -2.24], [0.757, 7.066, -2.24], [3.471, 5.755, -2.24], [2.492, 4.316, -1.417], [0.0, 0.0, -1.417], [2.492, 1.439, -0.823], [0.0, 5.755, -0.823], [4.228, 1.311, 0.0], [1.736, 3.006, 0.0], [4.005, 4.316, 0.0], [1.736, 5.627, 0.0], [4.228, 7.322, 0.0], [1.513, 8.633, 0.0], [0.0, 2.878, 0.823], [2.492, 7.194, 0.823], [2.492, 4.316, 1.417], [4.984, 8.633, 1.417], [3.249, 5.884, 2.24], [0.757, 4.188, 2.24], [3.471, 2.878, 2.24], [0.757, 1.567, 2.24], [3.249, 8.505, 2.24], [0.979, 7.194, 2.24], [0.0, 5.755, 3.064], [2.492, 1.439, 3.064], [0.0, 2.878, 3.657], [2.492, 7.194, 3.657], [1.732, 2.749, 4.485], [4.23, 4.448, 4.486], [1.51, 5.759, 4.49], [4.226, 7.074, 4.493], [1.737, 0.13, 4.5], [4.005, 1.442, 4.491], [2.492, 4.316, 5.301], [4.982, 8.642, 5.326], [0.002, 5.76, 5.907], [2.484, 1.451, 5.909], [3.24, 3.015, 6.724], [3.241, 5.648, 6.715], [0.978, 4.317, 6.741], [0.747, 7.339, 6.744], [0.754, 1.324, 6.759], [3.478, 0.024, 6.752], [2.492, 7.216, 7.485], [4.958, 2.882, 7.572], [2.476, 4.335, 8.134], [0.011, 0.047, 8.211], [4.21, 4.245, 8.916], [1.722, 5.902, 8.979], [1.557, 2.898, 9.024], [1.767, 8.569, 9.004], [4.246, 1.609, 9.035], [4.052, 7.19, 9.011], [2.548, 1.489, 9.935], [0.004, 5.749, 9.907], [2.5, 7.224, 10.226], [0.136, 3.149, 10.394], [3.321, 2.762, 11.358], [3.222, 0.03, 11.332], [0.946, 1.501, 11.356], [0.878, 7.035, 11.323], [3.373, 5.866, 11.362], [4.147, 4.322, 12.693], [4.216, 1.427, 12.723], [4.228, 7.201, 12.731], [1.679, 0.035, 12.735], [1.738, 2.848, 12.748], [1.736, 5.788, 12.765], [0.034, 2.884, 13.86], [0.041, 5.752, 13.864], [2.543, 4.32, 13.892], [2.533, 7.193, 13.88], [2.534, 1.44, 13.893], [0.035, 0.004, 13.903], [0.874, 4.316, 15.197], [3.368, 2.879, 15.21], [0.865, 1.442, 15.214], [3.37, 5.758, 15.212], [0.869, 7.199, 15.215], [3.362, 0.002, 15.218], [1.704, 2.883, 16.526], [4.197, 1.441, 16.529], [1.704, 5.756, 16.526], [4.197, 4.32, 16.521], [1.703, 0.002, 16.53], [4.197, 7.197, 16.528], [0.04, 2.883, 17.692], [2.53, 1.443, 17.696], [0.042, 5.757, 17.692], [2.533, 4.32, 17.694], [0.038, 0.003, 17.703], [2.531, 7.196, 17.696], [0.872, 4.321, 19.803], [3.364, 2.887, 19.801], [0.872, 7.197, 19.803], [3.365, 5.757, 19.801], [0.873, 1.447, 19.803], [3.361, 0.004, 19.804], [0.037, 2.885, 21.901], [2.53, 1.446, 21.901], [0.038, 5.761, 21.901], [2.53, 4.323, 21.902], [0.037, 0.007, 21.901], [2.53, 7.2, 21.9], [1.701, 2.885, 23.071], [4.193, 1.445, 23.071], [1.701, 5.762, 23.072], [4.193, 4.323, 23.072], [1.7, 0.007, 23.07], [4.193, 7.201, 23.071], [0.869, 4.324, 24.386], [3.361, 2.885, 24.386], [0.869, 7.202, 24.385], [3.361, 5.763, 24.386], [0.869, 1.446, 24.385], [3.361, 0.007, 24.386], [0.038, 2.885, 25.699], [2.53, 1.446, 25.699], [0.038, 5.763, 25.699], [2.53, 4.324, 25.7], [0.038, 0.008, 25.699], [2.53, 7.202, 25.699], [1.7, 2.886, 26.869], [4.193, 1.447, 26.869], [1.701, 5.763, 26.869], [4.193, 4.324, 26.869], [1.7, 0.008, 26.869], [4.193, 7.202, 26.869], [0.869, 4.325, 28.966], [3.36, 2.887, 28.966], [0.867, 7.204, 28.966], [3.36, 5.764, 28.966], [0.867, 1.447, 28.966], [3.361, 0.008, 28.966], [1.702, 2.888, 31.073], [4.195, 1.447, 31.073], [1.703, 5.764, 31.073], [4.193, 4.325, 31.074], [1.701, 0.009, 31.073], [4.194, 7.205, 31.073], [0.039, 2.887, 32.237], [2.531, 1.448, 32.234], [0.039, 5.764, 32.234], [2.531, 4.326, 32.244], [0.039, 0.009, 32.244], [2.531, 7.204, 32.237]]}}, {"contact_face": "(0001)", "contact_strains_percent": [6.4, 6.4], "area_angstrom2": 64.5, "formula": "C42Ga60O99Si14Ti65", "electron_barrier_eV": -0.52, "hole_barrier_eV": 5.15, "interface_energy_J_per_m2": -3.17, "rough_electron_barriers_at_the_semiconductors_upper_and_lower_faces_from_the_field_in_its_middle_eV": [-0.71, -0.33], "k_mesh": [4, 4, 1], "largest_force_eV_per_angstrom": 0.081, "relaxation_settled": true, "thickest_mixed_layer_angstrom": 1.1, "contact_atoms": 121, "contact_atoms_over_3.6_angstrom_from_the_semiconductors": 89, "structure_from_the_learned_potential": {"lattice_angstrom": [[0.0, 8.633, 0.0], [-7.476, -4.317, 0.0], [2.586, 3.814, 47.554]], "species": ["Ti", "Ti", "Ti", "Ti", "Ti", "Ti", "Ti", "C", "C", "C", "C", "C", "C", "C", "Ti", "Ti", "Ti", "Ti", "Ti", "Ti", "Ti", "O", "O", "O", "O", "O", "O", "O", "O", "O", "Ti", "Ga", "Ga", "Ga", "Ga", "Ga", "Ga", "O", "O", "O", "O", "O", "O", "O", "O", "O", "Ga", "Ga", "Ga", "Ga", "Ga", "Ga", "O", "O", "O", "O", "O", "O", "O", "O", "O", "Ga", "Ga", "Ga", "Ga", "Ga", "Ga", "O", "O", "O", "O", "O", "O", "O", "O", "O", "Ga", "Ga", "Ga", "Ga", "Ga", "Ga", "O", "O", "O", "O", "O", "O", "O", "O", "O", "Ga", "Ga", "Ga", "Ga", "Ga", "Ga", "O", "O", "O", "O", "O", "O", "O", "O", "O", "Ga", "Ga", "Ga", "Ga", "Ga", "Ga", "O", "O", "O", "O", "O", "O", "O", "O", "O", "Ga", "Ga", "Ga", "Ga", "Ga", "Ga", "O", "O", "O", "O", "O", "O", "O", "O", "O", "Ga", "Ga", "Ga", "Ga", "Ga", "Ga", "O", "O", "O", "O", "O", "O", "O", "O", "O", "Ga", "Ga", "Ga", "Ga", "Ga", "Ga", "O", "O", "O", "O", "O", "O", "O", "O", "O", "Ga", "Ga", "Ga", "Ga", "Ga", "Ga", "Ti", "O", "O", "O", "O", "O", "O", "O", "O", "O", "Ti", "Ti", "Ti", "Ti", "Ti", "Ti", "Ti", "C", "C", "C", "C", "C", "C", "C", "Ti", "Ti", "Ti", "Ti", "Ti", "Ti", "Ti", "C", "C", "C", "C", "C", "C", "C", "Ti", "Ti", "Ti", "Ti", "Ti", "Ti", "Ti", "Si", "Si", "Si", "Si", "Si", "Si", "Si", "Ti", "Ti", "Ti", "Ti", "Ti", "Ti", "Ti", "C", "C", "C", "C", "C", "C", "C", "Ti", "Ti", "Ti", "Ti", "Ti", "Ti", "Ti", "C", "C", "C", "C", "C", "C", "C", "Ti", "Ti", "Ti", "Ti", "Ti", "Ti", "Ti", "Si", "Si", "Si", "Si", "Si", "Si", "Si", "Ti", "Ti", "Ti", "Ti", "Ti", "Ti", "Ti", "C", "C", "C", "C", "C", "C", "C"], "cartesian_positions_angstrom": [[-6.923, -0.029, -15.388], [-0.522, 7.369, -15.371], [-2.677, 4.889, -15.354], [-3.752, -0.625, -15.345], [-4.795, 2.427, -15.348], [-1.596, 1.858, -15.328], [-5.885, -3.098, -15.327], [-4.482, 4.279, -14.129], [-1.262, 3.684, -14.101], [-6.547, 1.849, -14.082], [-2.322, 6.756, -14.076], [-3.352, 1.189, -14.069], [-5.516, -1.25, -14.007], [-0.16, 0.614, -13.992], [-0.839, 5.448, -13.152], [-1.942, -0.044, -13.144], [-4.041, 6.149, -13.077], [-6.226, 3.662, -13.061], [-3.145, 3.05, -13.034], [-5.222, 0.615, -12.959], [-7.308, -1.735, -12.958], [-6.882, 0.187, -11.792], [-1.67, 2.746, -11.434], [-4.216, 1.737, -11.448], [-4.204, 4.426, -11.451], [-4.005, -1.517, -11.36], [-1.553, 5.907, -11.289], [-1.804, -0.039, -11.263], [-6.55, 3.01, -11.268], [-6.679, -2.521, -11.236], [-2.438, 4.351, -10.73], [-2.637, 1.381, -10.412], [-7.319, 1.496, -10.411], [-5.035, -2.737, -10.347], [-5.051, 2.946, -10.079], [-2.456, -1.362, -10.054], [-0.002, 2.718, -9.806], [-3.256, 2.985, -9.288], [-0.851, 4.312, -9.282], [-3.276, 5.682, -9.232], [-5.929, 1.456, -9.076], [-5.712, 4.507, -9.043], [-3.273, 0.147, -9.025], [-0.745, 7.028, -9.013], [-1.037, 1.396, -8.98], [-5.736, -1.533, -8.961], [-7.46, 4.283, -8.206], [-4.981, 0.039, -8.164], [-2.512, 4.324, -8.011], [-7.458, 1.516, -7.547], [-2.438, 1.35, -7.517], [-5.06, -2.869, -7.505], [-6.53, 0.017, -6.828], [-4.21, 1.343, -6.819], [-1.756, 2.984, -6.798], [-4.212, -1.319, -6.797], [-1.711, 5.61, -6.776], [-6.672, 3.044, -6.788], [-4.02, 4.346, -6.77], [-6.779, -2.992, -6.774], [-1.491, -0.071, -6.76], [-0.009, 2.898, -5.903], [-2.498, -1.457, -5.894], [-4.973, 2.878, -5.897], [-4.979, -0.003, -5.306], [-7.481, -4.313, -5.302], [-2.492, 4.315, -5.235], [-3.244, -0.12, -4.538], [-0.773, 1.577, -4.531], [-3.471, 2.866, -4.531], [-5.733, 4.197, -4.53], [-3.258, 5.888, -4.526], [-5.959, -1.445, -4.548], [-0.745, 4.192, -4.532], [-5.748, 1.564, -4.547], [-0.974, 7.177, -4.528], [-2.492, 1.439, -3.657], [-4.984, -2.878, -3.657], [0.0, 5.755, -3.657], [0.0, 2.878, -3.064], [-2.492, -1.439, -3.064], [-4.984, 2.878, -3.064], [-6.72, 0.128, -2.24], [-1.736, 2.75, -2.24], [-6.498, -2.878, -2.24], [-1.736, 0.128, -2.24], [-4.228, -1.567, -2.24], [-1.513, 5.755, -2.24], [-4.228, 4.445, -2.24], [-6.72, 2.75, -2.24], [-4.005, 1.439, -2.24], [-4.984, 0.0, -1.417], [-7.476, -4.316, -1.417], [-2.492, 4.316, -1.417], [-2.492, 1.439, -0.823], [-4.984, 5.755, -0.823], [-7.476, 1.439, -0.823], [-0.757, 1.311, 0.0], [-5.741, -1.311, 0.0], [-0.979, 4.316, 0.0], [-3.249, 5.627, 0.0], [-0.757, 7.322, 0.0], [-3.471, 0.0, 0.0], [-5.741, 1.311, 0.0], [-3.249, 3.006, 0.0], [-5.963, 4.316, 0.0], [0.0, 2.878, 0.823], [-2.492, -1.439, 0.823], [-4.984, 2.878, 0.823], [-4.984, 0.0, 1.417], [-7.476, -4.316, 1.417], [-2.492, 4.316, 1.417], [-4.228, 1.567, 2.24], [-6.72, -0.128, 2.24], [-4.005, -1.439, 2.24], [-6.72, -2.75, 2.24], [-1.736, -0.128, 2.24], [-6.498, 2.878, 2.24], [-1.736, 5.884, 2.24], [-4.228, 4.188, 2.24], [-1.513, 2.878, 2.24], [-2.492, 1.439, 3.064], [-4.984, -2.878, 3.064], [0.0, 5.755, 3.064], [0.0, 2.878, 3.657], [-2.492, -1.439, 3.657], [-4.984, 2.878, 3.657], [-5.758, -1.581, 4.527], [-3.234, 0.123, 4.527], [-5.957, 1.454, 4.526], [-0.765, 7.065, 4.532], [-5.733, 4.44, 4.539], [-0.974, 1.45, 4.54], [-3.252, 2.753, 4.547], [-0.751, 4.438, 4.542], [-3.465, 5.76, 4.544], [-4.984, -0.007, 5.278], [-7.477, -4.317, 5.257], [-2.488, 4.321, 5.311], [-2.474, 1.442, 5.9], [-4.991, -2.902, 5.903], [-0.003, 5.778, 5.894], [-4.278, -1.328, 6.746], [-6.478, 0.062, 6.754], [-4.181, 1.29, 6.775], [-6.693, 3.025, 6.78], [-1.524, -0.02, 6.791], [-1.713, 5.636, 6.806], [-4.023, 4.303, 6.826], [-6.734, -2.985, 6.818], [-1.713, 2.982, 6.829], [-2.565, -1.451, 7.514], [-7.426, -1.359, 7.533], [-4.96, 2.822, 7.548], [-0.004, -0.002, 8.044], [-4.988, 0.026, 8.138], [-2.46, 4.287, 8.178], [-3.249, 5.833, 8.977], [-6.004, -1.374, 8.986], [-3.286, -0.251, 8.989], [-5.661, 1.609, 9.018], [-0.726, 4.206, 9.036], [-3.389, 2.867, 9.086], [-0.774, 7.276, 9.213], [-5.816, 4.319, 9.27], [-0.812, 1.41, 9.318], [-5.012, -2.706, 9.864], [-2.622, 1.243, 9.907], [-7.342, 1.419, 10.049], [-2.507, 6.935, 10.388], [-4.787, 2.845, 10.425], [-0.028, 3.072, 10.43], [-7.469, -4.287, 10.789], [-1.84, -0.114, 11.249], [-6.506, 2.787, 11.263], [-6.559, -2.702, 11.265], [-1.411, 5.757, 11.306], [-4.131, -1.897, 11.319], [-3.824, 1.472, 11.36], [-6.594, 0.174, 11.369], [-4.273, 3.992, 11.857], [-1.278, 2.986, 11.865], [-5.067, 0.128, 12.913], [-0.774, 4.863, 12.939], [-2.99, 2.671, 12.979], [-4.035, 5.58, 13.041], [-7.321, -2.388, 13.146], [-6.1, 3.272, 13.169], [-1.768, -0.481, 13.188], [-3.634, -1.08, 14.015], [-4.746, 1.922, 14.051], [-2.561, 4.438, 14.074], [-6.816, -0.554, 14.076], [-0.414, 6.847, 14.082], [-5.754, 5.074, 14.137], [-1.544, 1.322, 14.145], [-6.497, 1.311, 15.313], [-5.41, -1.733, 15.322], [-2.185, 6.246, 15.324], [-3.307, 0.73, 15.329], [-1.173, 3.172, 15.389], [-4.345, 3.802, 15.405], [-0.062, 0.1, 15.42], [-6.126, 3.182, 16.629], [-7.202, -2.367, 16.632], [-1.855, -0.525, 16.617], [-3.985, 5.652, 16.609], [-0.79, 5.026, 16.606], [-2.936, 2.564, 16.622], [-5.063, 0.096, 16.603], [-0.43, 6.874, 17.66], [-1.511, 1.322, 17.671], [-3.628, -1.14, 17.641], [-5.772, 5.046, 17.671], [-2.571, 4.424, 17.662], [-4.716, 1.944, 17.661], [-6.841, -0.523, 17.653], [-0.084, 0.079, 19.574], [-1.153, 3.187, 19.572], [-3.3, 0.685, 19.572], [-5.404, -1.732, 19.572], [-2.22, 6.261, 19.572], [-4.353, 3.796, 19.573], [-6.486, 1.308, 19.572], [-0.432, 6.875, 21.486], [-1.502, 1.328, 21.48], [-3.635, -1.139, 21.495], [-5.773, 5.031, 21.481], [-2.57, 4.413, 21.486], [-4.705, 1.944, 21.484], [-6.841, -0.522, 21.489], [-6.129, 3.178, 22.529], [-7.198, -2.375, 22.529], [-1.855, -0.523, 22.532], [-3.994, 5.642, 22.534], [-0.789, 5.026, 22.533], [-2.925, 2.56, 22.529], [-5.061, 0.094, 22.535], [-0.076, 0.093, 23.78], [-1.146, 3.176, 23.781], [-3.281, 0.712, 23.782], [-5.418, -1.758, 23.784], [-2.213, 6.259, 23.785], [-4.35, 3.794, 23.783], [-6.485, 1.328, 23.783], [-0.432, 6.875, 25.037], [-1.501, 1.325, 25.034], [-3.637, -1.143, 25.036], [-5.772, 5.024, 25.038], [-2.569, 4.409, 25.039], [-4.704, 1.944, 25.037], [-6.841, -0.525, 25.034], [-6.13, 3.175, 26.083], [-7.198, -2.376, 26.076], [-1.858, -0.525, 26.076], [-3.993, 5.643, 26.085], [-0.787, 5.025, 26.08], [-2.922, 2.558, 26.081], [-5.06, 0.092, 26.075], [-0.098, 0.09, 27.994], [-1.135, 3.166, 27.993], [-3.287, 0.702, 27.994], [-5.435, -1.748, 27.993], [-2.21, 6.261, 27.994], [-4.348, 3.78, 27.992], [-6.482, 1.313, 27.994], [-6.134, 3.183, 29.897], [-7.203, -2.377, 29.913], [-1.87, -0.523, 29.912], [-3.996, 5.649, 29.895], [-0.781, 5.021, 29.904], [-2.922, 2.55, 29.902], [-5.07, 0.094, 29.914], [-0.435, 6.87, 30.946], [-1.513, 1.328, 30.958], [-3.65, -1.139, 30.955], [-5.772, 5.027, 30.944], [-2.571, 4.404, 30.949], [-4.708, 1.946, 30.959], [-6.842, -0.526, 30.96]]}, "structure_relaxed_in_r2scan": {"lattice_angstrom": [[0.0, 8.633, 0.0], [-7.476, -4.317, 0.0], [2.543, 3.849, 47.664]], "species": ["Ti", "Ti", "Ti", "Ti", "Ti", "Ti", "Ti", "C", "C", "C", "C", "C", "C", "C", "Ti", "Ti", "Ti", "Ti", "Ti", "Ti", "Ti", "O", "O", "O", "O", "O", "O", "O", "O", "O", "Ti", "Ga", "Ga", "Ga", "Ga", "Ga", "Ga", "O", "O", "O", "O", "O", "O", "O", "O", "O", "Ga", "Ga", "Ga", "Ga", "Ga", "Ga", "O", "O", "O", "O", "O", "O", "O", "O", "O", "Ga", "Ga", "Ga", "Ga", "Ga", "Ga", "O", "O", "O", "O", "O", "O", "O", "O", "O", "Ga", "Ga", "Ga", "Ga", "Ga", "Ga", "O", "O", "O", "O", "O", "O", "O", "O", "O", "Ga", "Ga", "Ga", "Ga", "Ga", "Ga", "O", "O", "O", "O", "O", "O", "O", "O", "O", "Ga", "Ga", "Ga", "Ga", "Ga", "Ga", "O", "O", "O", "O", "O", "O", "O", "O", "O", "Ga", "Ga", "Ga", "Ga", "Ga", "Ga", "O", "O", "O", "O", "O", "O", "O", "O", "O", "Ga", "Ga", "Ga", "Ga", "Ga", "Ga", "O", "O", "O", "O", "O", "O", "O", "O", "O", "Ga", "Ga", "Ga", "Ga", "Ga", "Ga", "O", "O", "O", "O", "O", "O", "O", "O", "O", "Ga", "Ga", "Ga", "Ga", "Ga", "Ga", "Ti", "O", "O", "O", "O", "O", "O", "O", "O", "O", "Ti", "Ti", "Ti", "Ti", "Ti", "Ti", "Ti", "C", "C", "C", "C", "C", "C", "C", "Ti", "Ti", "Ti", "Ti", "Ti", "Ti", "Ti", "C", "C", "C", "C", "C", "C", "C", "Ti", "Ti", "Ti", "Ti", "Ti", "Ti", "Ti", "Si", "Si", "Si", "Si", "Si", "Si", "Si", "Ti", "Ti", "Ti", "Ti", "Ti", "Ti", "Ti", "C", "C", "C", "C", "C", "C", "C", "Ti", "Ti", "Ti", "Ti", "Ti", "Ti", "Ti", "C", "C", "C", "C", "C", "C", "C", "Ti", "Ti", "Ti", "Ti", "Ti", "Ti", "Ti", "Si", "Si", "Si", "Si", "Si", "Si", "Si", "Ti", "Ti", "Ti", "Ti", "Ti", "Ti", "Ti", "C", "C", "C", "C", "C", "C", "C"], "cartesian_positions_angstrom": [[-6.869, -0.063, -15.364], [-0.467, 7.321, -15.328], [-2.646, 4.849, -15.337], [-3.727, -0.656, -15.315], [-4.77, 2.398, -15.318], [-1.558, 1.826, -15.303], [-5.839, -3.123, -15.3], [-4.43, 4.257, -14.092], [-1.222, 3.632, -14.078], [-6.532, 1.811, -14.051], [-2.29, 6.725, -14.049], [-3.317, 1.156, -14.031], [-5.471, -1.28, -13.997], [-0.118, 0.57, -13.979], [-0.834, 5.391, -13.11], [-1.902, -0.074, -13.12], [-3.99, 6.119, -13.061], [-6.188, 3.641, -13.027], [-3.072, 3.019, -13.018], [-5.204, 0.598, -12.956], [-7.239, -1.784, -12.981], [-6.875, 0.162, -11.751], [-1.657, 2.762, -11.32], [-4.21, 1.728, -11.395], [-4.309, 4.41, -11.348], [-3.987, -1.545, -11.314], [-1.526, 5.932, -11.238], [-1.8, -0.029, -11.218], [-6.554, 2.991, -11.214], [-6.702, -2.544, -11.213], [-2.484, 4.387, -10.74], [-2.655, 1.377, -10.392], [-7.301, 1.479, -10.407], [-5.074, -2.72, -10.336], [-5.048, 2.962, -10.07], [-2.456, -1.365, -10.044], [-0.068, 2.739, -9.867], [-3.28, 2.955, -9.202], [-0.852, 4.337, -9.212], [-3.322, 5.722, -9.142], [-5.95, 1.457, -9.022], [-5.725, 4.508, -8.975], [-3.279, 0.148, -8.981], [-0.76, 7.046, -8.956], [-1.034, 1.42, -8.922], [-5.778, -1.525, -8.94], [-7.471, 4.298, -8.212], [-4.997, 0.03, -8.174], [-2.509, 4.328, -8.025], [-7.463, 1.516, -7.565], [-2.456, 1.367, -7.531], [-5.053, -2.871, -7.532], [-6.529, 0.03, -6.776], [-4.216, 1.335, -6.772], [-1.769, 2.995, -6.749], [-4.23, -1.32, -6.756], [-1.712, 5.606, -6.739], [-6.695, 3.037, -6.737], [-4.013, 4.352, -6.732], [-6.757, -2.993, -6.718], [-1.507, -0.039, -6.71], [-0.008, 2.898, -5.911], [-2.501, -1.453, -5.905], [-4.979, 2.884, -5.906], [-4.984, 0.001, -5.319], [-7.482, -4.311, -5.315], [-2.494, 4.315, -5.258], [-3.254, -0.125, -4.498], [-0.765, 1.577, -4.491], [-3.476, 2.875, -4.494], [-5.738, 4.191, -4.491], [-3.248, 5.887, -4.491], [-5.963, -1.434, -4.503], [-0.755, 4.187, -4.494], [-5.741, 1.566, -4.504], [-0.98, 7.185, -4.492], [-2.492, 1.439, -3.657], [-4.984, -2.878, -3.657], [0.0, 5.755, -3.657], [0.0, 2.878, -3.064], [-2.492, -1.439, -3.064], [-4.984, 2.878, -3.064], [-6.72, 0.128, -2.24], [-1.736, 2.75, -2.24], [-6.498, -2.878, -2.24], [-1.736, 0.128, -2.24], [-4.228, -1.567, -2.24], [-1.513, 5.755, -2.24], [-4.228, 4.445, -2.24], [-6.72, 2.75, -2.24], [-4.005, 1.439, -2.24], [-4.984, 0.0, -1.417], [-7.476, -4.316, -1.417], [-2.492, 4.316, -1.417], [-2.492, 1.439, -0.823], [-4.984, 5.755, -0.823], [-7.476, 1.439, -0.823], [-0.757, 1.311, 0.0], [-5.741, -1.311, 0.0], [-0.979, 4.316, 0.0], [-3.249, 5.627, 0.0], [-0.757, 7.322, 0.0], [-3.471, 0.0, 0.0], [-5.741, 1.311, 0.0], [-3.249, 3.006, 0.0], [-5.963, 4.316, 0.0], [0.0, 2.878, 0.823], [-2.492, -1.439, 0.823], [-4.984, 2.878, 0.823], [-4.984, 0.0, 1.417], [-7.476, -4.316, 1.417], [-2.492, 4.316, 1.417], [-4.228, 1.567, 2.24], [-6.72, -0.128, 2.24], [-4.005, -1.439, 2.24], [-6.72, -2.75, 2.24], [-1.736, -0.128, 2.24], [-6.498, 2.878, 2.24], [-1.736, 5.884, 2.24], [-4.228, 4.188, 2.24], [-1.513, 2.878, 2.24], [-2.492, 1.439, 3.064], [-4.984, -2.878, 3.064], [0.0, 5.755, 3.064], [0.0, 2.878, 3.657], [-2.492, -1.439, 3.657], [-4.984, 2.878, 3.657], [-5.75, -1.578, 4.493], [-3.238, 0.128, 4.49], [-5.961, 1.447, 4.491], [-0.756, 7.065, 4.498], [-5.737, 4.447, 4.502], [-0.978, 1.443, 4.503], [-3.245, 2.753, 4.505], [-0.755, 4.443, 4.503], [-3.467, 5.751, 4.502], [-4.981, -0.006, 5.286], [-7.476, -4.316, 5.263], [-2.487, 4.32, 5.314], [-2.479, 1.441, 5.902], [-4.986, -2.898, 5.907], [0.003, 5.777, 5.9], [-4.253, -1.324, 6.702], [-6.479, 0.042, 6.714], [-4.198, 1.301, 6.728], [-6.684, 3.031, 6.743], [-1.514, -0.022, 6.751], [-1.716, 5.636, 6.762], [-4.015, 4.298, 6.775], [-6.743, -2.986, 6.774], [-1.711, 2.986, 6.782], [-2.547, -1.453, 7.531], [-7.432, -1.364, 7.541], [-4.954, 2.834, 7.565], [-0.0, -0.003, 8.039], [-4.989, 0.024, 8.134], [-2.456, 4.286, 8.176], [-3.251, 5.833, 8.937], [-5.994, -1.392, 8.932], [-3.283, -0.237, 8.937], [-5.669, 1.604, 8.973], [-0.723, 4.182, 8.988], [-3.404, 2.86, 9.031], [-0.798, 7.245, 9.131], [-5.792, 4.311, 9.194], [-0.823, 1.415, 9.26], [-5.028, -2.713, 9.861], [-2.613, 1.226, 9.901], [-7.327, 1.419, 10.034], [-2.506, 6.898, 10.383], [-4.762, 2.857, 10.425], [-0.039, 3.076, 10.427], [-7.475, -4.298, 10.752], [-1.842, -0.145, 11.21], [-6.491, 2.789, 11.219], [-6.56, -2.712, 11.219], [-1.381, 5.727, 11.232], [-4.133, -1.89, 11.274], [-3.817, 1.476, 11.313], [-6.571, 0.156, 11.3], [-4.256, 4.013, 11.817], [-1.28, 2.961, 11.835], [-5.074, 0.123, 12.891], [-0.794, 4.859, 12.939], [-2.978, 2.656, 12.979], [-4.057, 5.571, 13.018], [-7.326, -2.397, 13.117], [-6.136, 3.252, 13.148], [-1.776, -0.476, 13.166], [-3.642, -1.083, 13.983], [-4.751, 1.921, 14.009], [-2.577, 4.429, 14.046], [-6.836, -0.554, 14.04], [-0.43, 6.85, 14.042], [-5.763, 5.058, 14.096], [-1.543, 1.325, 14.117], [-6.501, 1.298, 15.279], [-5.418, -1.727, 15.284], [-2.209, 6.231, 15.285], [-3.324, 0.731, 15.292], [-1.177, 3.187, 15.362], [-4.34, 3.805, 15.375], [-0.067, 0.112, 15.4], [-6.135, 3.187, 16.582], [-7.207, -2.365, 16.596], [-1.862, -0.524, 16.573], [-3.996, 5.653, 16.572], [-0.798, 5.026, 16.569], [-2.943, 2.567, 16.583], [-5.074, 0.097, 16.554], [-0.439, 6.876, 17.61], [-1.52, 1.337, 17.636], [-3.634, -1.131, 17.585], [-5.765, 5.058, 17.638], [-2.569, 4.429, 17.632], [-4.724, 1.947, 17.613], [-6.842, -0.512, 17.612], [-0.087, 0.065, 19.581], [-1.173, 3.189, 19.582], [-3.309, 0.676, 19.574], [-5.397, -1.709, 19.576], [-2.227, 6.275, 19.577], [-4.371, 3.792, 19.583], [-6.478, 1.312, 19.575], [-0.441, 6.885, 21.523], [-1.51, 1.336, 21.511], [-3.646, -1.129, 21.536], [-5.781, 5.043, 21.512], [-2.581, 4.424, 21.518], [-4.713, 1.953, 21.524], [-6.851, -0.51, 21.522], [-6.136, 3.18, 22.576], [-7.207, -2.371, 22.568], [-1.862, -0.52, 22.579], [-4.002, 5.646, 22.577], [-0.797, 5.029, 22.576], [-2.932, 2.562, 22.573], [-5.069, 0.097, 22.583], [-0.081, 0.093, 23.828], [-1.153, 3.177, 23.828], [-3.284, 0.715, 23.833], [-5.425, -1.757, 23.833], [-2.218, 6.258, 23.836], [-4.358, 3.797, 23.834], [-6.49, 1.33, 23.833], [-0.436, 6.875, 25.089], [-1.507, 1.327, 25.085], [-3.642, -1.141, 25.092], [-5.777, 5.026, 25.087], [-2.576, 4.412, 25.091], [-4.709, 1.946, 25.092], [-6.846, -0.523, 25.082], [-6.135, 3.171, 26.15], [-7.204, -2.383, 26.135], [-1.859, -0.533, 26.141], [-4.0, 5.635, 26.151], [-0.79, 5.017, 26.142], [-2.926, 2.552, 26.147], [-5.063, 0.085, 26.139], [-0.097, 0.102, 28.087], [-1.11, 3.183, 28.09], [-3.271, 0.711, 28.084], [-5.463, -1.73, 28.087], [-2.213, 6.257, 28.089], [-4.348, 3.792, 28.085], [-6.479, 1.314, 28.087], [-6.139, 3.175, 30.038], [-7.211, -2.384, 30.061], [-1.88, -0.536, 30.053], [-3.998, 5.638, 30.03], [-0.787, 5.02, 30.056], [-2.926, 2.544, 30.036], [-5.076, 0.088, 30.065], [-0.441, 6.869, 31.084], [-1.514, 1.327, 31.091], [-3.649, -1.14, 31.092], [-5.782, 5.024, 31.083], [-2.576, 4.407, 31.085], [-4.704, 1.938, 31.094], [-6.843, -0.523, 31.105]]}}], "notes_on_the_results": {"notes": ["in cell 2 one or more of the contact's atoms have at least four O neighbours, as in their oxide, which the mixed layer's thickness can miss; the barrier is that of this reacted interface", "in cells 1 and 2 the two interfaces together hold much more O than the semiconductor's formula gives, as the search could add and remove atoms; a real contact with less O to draw on could have another barrier", "at electron barriers under 0.27 eV the Fermi level is inside r²SCAN's own conduction band, whose electrons may hold the barrier up", "a negative interface energy may mean that the two crystals gain by reacting, or may come from where a free chemical potential was put in its range. The barrier is that of the arrangements found, and another search could give a different one", "the search could add or remove atoms at the chemical potentials given, as if from a reservoir, and the interface energy includes what that gained; had the two crystals been their only source, with pure elements left over, the same cells would give 0.47 J/m², or less if those elements reacted in turn"]}, "run_times": ["structure search with the learned potential PET-MAD, 2 runs (207 to 280 atoms): 1,124 to 1,552 s each on 16 vCPUs (AMD EPYC).", "r²SCAN relaxation in our DFT code, 2 runs (207 to 280 atoms): 360 to 561 s each on 16 vCPUs (AMD EPYC).", "r²SCAN single point in our DFT code (207 atoms): 1,882 s on 16 vCPUs (AMD EPYC).", "r²SCAN single point in our DFT code (280 atoms): 394 s on 60 vCPUs (Intel Xeon)."]}